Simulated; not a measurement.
{"fragment": "Ir(CH2CHCH2)3", "formula": "IrC9H15", "covered_by": "O*, 8 in the cell, or 5.0 a nm²", "face": "Ir(111)", "about": "Part of a network of reactions for the thermal atomic layer deposition of Ir on itself. The slab was cut from the crystal at rev-vdW-DF2's lattice (a = 3.859 Å), and is 11.1 Å thick, with its lowest 67% of atoms held. In rev-vdW-DF2's tests of this slab with Cl, CO and an adatom, a finer k-mesh than the energies' moved an energy of adsorption by up to 0.02 eV (1.0%), a wider cell (where the site was the same) by 0.05 eV (2.3%), and more held layers by 0.06 eV (2.9%), where the percentages are of those energies' mean size.", "method": "Plane-wave PAW DFT in our DFT code. rev-vdW-DF2 made the structures and vibrations, from starts that learned potentials proposed, and r²SCAN+rVV10, optB88-vdW and RPBE are single points on those structures. optB88-vdW is close kin to rev-vdW-DF2, so their agreement shows little. RPBE has no dispersion, so it binds large fragments too weakly, to the slab and to each other. A star marks what is adsorbed. Energies are electronic, with no zero-point energy unless they say so. PET-MAD ran with D3 dispersion. The slab is Ir150, with its lowest 100 atoms held, in a cell of 1.61 nm² by 32.5 Å, with a dipole correction. Its k-mesh is 2×2 shifted for structures and 3×3 shifted for energies, which are extrapolated from a Gaussian smearing of 0.2 eV. Each energy had a search for lower electronic states. rev-vdW-DF2's also tested for a magnet, and the other methods have spin only where it found one. In a bond or a structure the slab's atoms are marked (s) and the layer's (l), and z is from the slab's highest atom under the layer alone. Atoms count as bonded within 1.22 times the sum of their covalent radii plus 0.1 Å, and hollows of different stacking aren't told apart. Wavenumbers are with the slab held still, so by the reduced mass the stretch of a bond to one of its atoms is too low, by up to about half where that atom is much the lighter. The layer is held still too, so the stretch of a heavy atom's bond to one of its light atoms can be several times too low. The layer's copies are spectators, and whatever the equation names is added to them. Every structure has that same count, which stay whole on the slab but are arranged anew, and its energy is taken against the layer alone, as its own search arranged it, which needn't be the lowest way. What is added can squeeze the spectators into the rest of a small cell, which can cost more than on a wide face at this coverage. Only a metal atom that is added, bare or in a complex, may bond to spectators, and not if one of its ligands is their like. Any other bond to one counts as another species, and so as another step. Whether such a layer would form, or last at a process's temperature, isn't tested here.", "the_layer_alone_in_rev-vdW-DF2": {"copies_by_their_bonds": {"O to 3 Ir": 8}}, "known_errors": ["Against 9 binding energies of H, O and small molecules on Ru, Rh and Ir, derived from measurements, the mean absolute error was 0.33 eV (29% of the mean size) in rev-vdW-DF2, 0.49 (43%) in r²SCAN+rVV10, 0.33 (29%) in optB88-vdW and 0.29 (25%) in RPBE. In rev-vdW-DF2, all of them were too strong. RPBE's error is mostly that of NH₃ and two alkanes, which it binds too weakly or not at all. In rev-vdW-DF2, 7 differences between them of over 0.2 eV (0.61 on average) were 25% off, and 100% had the right sign. So rev-vdW-DF2 missed our pass mark (0.2 eV and 25%, with differences under 50% off and 85% right in sign). Trends between faces are barely tested. No measured case had a halogen, a precursor or a large ligand, or was on Mo or a compound.", "In all 26 whole reactions that were checked against tabulated enthalpies (of metal halides, carbonyls and RuO₄), all four methods put the way from the gaseous precursor to the film too far uphill, by a mean 1.6 to 1.9 eV a molecule (47% to 57% of the mean size). Their spread doesn't show this error, and how it's shared among the steps is unknown.", "That check is of clean faces. Among spectators only two values were checked, water's binding among O on Ru and CO's barrier to burning among O on Rh (with 0.44 of a layer, against the measured 0.5), and the mean absolute error was 0.18 eV (20% of the mean size) in rev-vdW-DF2, 0.33 (37%) in r²SCAN+rVV10, 0.18 (21%) in optB88-vdW and 0.27 (30%) in RPBE. These are too few for a pass.", "A lower arrangement may exist. A fragment that is no step's reactant has seldom had such a start.", "Of 161 random states and tops on covered faces, a search twice as long from another seed found one lower by over 0.1 eV for 29 (18%), by 1.12 eV at most, and only a higher one for 25. It found one for 1 of the 2 that had none.", "In 14 random cases with no spin in the narrower cells, VASP's r²SCAN+rVV10 gave the saddles' heights over their two ends within 0.008 eV of this program's on average (1.0% of their mean size), and 0.04 eV at worst."], "search": "The learned potential PET-MAD relaxed 56 starts, and then 32 changes to the lowest. The starts brought the free molecule down onto the layer or into a hole in it, or took its poses from the clean face, so a lower form may lie behind a barrier. Another learned potential relaxed the lowest again. DFT relaxed 6 of the proposed structures. The given state is from one that was taken from the path of a step.", "reaction": "Ir(CH2CHCH2)3(g) → Ir(CH2CHCH2)3*", "its_energy_eV": {"covered": {"rev-vdW-DF2": -1.39, "r²SCAN+rVV10": -1.78, "optB88-vdW": -1.46, "RPBE": 0.27, "range": "2.05 eV, 167% of their mean size (0.39 eV without RPBE)", "signs": "differ, but only by RPBE's"}, "clean": {"rev-vdW-DF2": -1.47, "r²SCAN+rVV10": -1.8, "optB88-vdW": -1.54, "RPBE": 0.05}}, "rise_from_the_clean_face_eV": {"rev-vdW-DF2": 0.08, "r²SCAN+rVV10": 0.02, "optB88-vdW": 0.08, "RPBE": 0.22, "range": "0.20 eV, of values near zero (0.06 eV without RPBE)", "signs": "too near zero to tell"}, "in_rev-vdW-DF2": {"bonded": "C to 1 Ir (×2); H to 1 Ir", "bonded_on_the_clean_face": "C to 1 Ir (×2)", "bonds_to_the_slab_Å": {"C10–Ir(s)": [2.17], "H14–Ir(s)": [1.98], "C15–Ir(s)": [2.15]}, "own_bonds_Å": {"Ir1–C2": 2.12, "Ir1–C5": 2.14, "C2–C5": 1.44, "Ir1–C7": 2.19, "C5–C7": 1.41, "Ir1–C13": 2.17, "C10–C13": 1.48, "C13–H14": 1.17, "C13–C15": 1.48, "Ir1–C18": 2.18, "Ir1–C21": 2.13, "C18–C21": 1.43, "Ir1–C23": 2.16, "C21–C23": 1.43}, "bader_charge_e": 0.3, "bader_charges_e": {"Ir1": 0.58, "C2": -0.07, "C5": -0.07, "C7": -0.08, "C10": -0.12, "C13": -0.15, "C15": -0.1, "C18": -0.09, "C21": -0.07, "C23": -0.16}, "work_function_eV": {"the_layer_alone": 6.11, "with_it": 4.43}, "wavenumbers_cm-1": "23 27 38 74 81 90 111 151 169 185 200 208 352 357 368 387 399 409 434 450 472 545 557 590 723 727 771 784 790 806 885 899 903 914 928 943 952 960 973 987 993 1002 1021 1031 1058 1076 1153 1165 1175 1201 1209 1227 1370 1375 1393 1414 1442 1445 1463 1469 2206 2956 2962 3006 3013 3014 3015 3018 3022 3027 3065 3090 3100 3103 3108", "to_the_nearest_spectators_Å": ["H11–O(l) 2.36", "H17–O(l) 2.59", "H9–O(l) 2.59"], "structure_Å": "Ir1 0.00 0.00 4.34; C2 -1.69 1.21 4.76; H3 -1.58 1.71 5.72; H4 -2.64 0.70 4.60; C5 -1.01 1.74 3.60; H6 -1.43 1.65 2.60; C7 0.34 2.10 3.82; H8 0.65 2.59 4.74; H9 0.99 2.28 2.95; C10 -0.97 -1.46 2.07; H11 -1.90 -0.96 2.35; H12 -0.92 -2.47 2.51; C13 0.28 -0.70 2.31; H14 0.30 0.37 1.84; C15 1.54 -1.45 2.06; H16 2.45 -0.93 2.41; H17 1.51 -2.47 2.46; C18 0.64 0.23 6.41; H19 0.10 0.90 7.07; H20 1.72 0.40 6.35; C21 0.11 -1.08 6.17; H22 -0.85 -1.37 6.60; C23 0.74 -1.86 5.15; H24 1.83 -1.82 5.05; H25 0.28 -2.80 4.83; Ir(s) -1.08 -1.72 -0.07; Ir(s) 0.23 0.67 -0.11; Ir(s) 1.68 -1.64 -0.08; O(l) -3.79 -0.10 1.24; O(l) 1.61 -4.75 1.24; O(l) 2.94 2.19 1.25"}, "run_times": ["a search for a fragment's layers with the learned potential PET-MAD (179 atoms): 2,130 s on 16 vCPUs (AMD EPYC).", "anneals by molecular dynamics, and relaxations with a learned potential, and not DFT (158 atoms): 141 s on one shared H100.", "relaxations with a learned potential, and not DFT, 2 runs (158 to 183 atoms): 1 to 3 s each on one shared H100.", "rev-vdW-DF2 relaxation of a slab in our DFT code, 10 runs (158 to 183 atoms): 162 to 2,955 s each on 16 vCPUs (AMD EPYC, Intel Xeon).", "a run of our DFT code that needed more memory, 3 runs (158 to 183 atoms): 204 to 532 s each on 16 vCPUs (AMD EPYC, Intel Xeon).", "rev-vdW-DF2 single point on a slab in our DFT code, with a search for lower electronic states, 3 runs (158 to 183 atoms): 683 to 793 s each on 32 vCPUs (AMD EPYC).", "a search for a fragment's poses with the learned potential PET-MAD (175 atoms): 2,022 s on 16 vCPUs (AMD EPYC).", "a search for a fragment's poses among spectators with the learned potential PET-MAD (183 atoms): 793 s on 16 vCPUs (Intel Xeon).", "r²SCAN+rVV10 single point on a slab in our DFT code, with a search for lower electronic states, 2 runs (158 to 183 atoms): 733 to 1,602 s each on 16 vCPUs (AMD EPYC, Intel Xeon).", "optB88-vdW single point on a slab in our DFT code, with a search for lower electronic states, 2 runs (158 to 183 atoms): 217 to 1,007 s each on 16 vCPUs (AMD EPYC, Intel Xeon).", "RPBE single point on a slab in our DFT code, with a search for lower electronic states, 2 runs (158 to 183 atoms): 166 to 361 s each on 16 vCPUs (AMD EPYC, Intel Xeon).", "rev-vdW-DF2 single point on a slab in our DFT code, with a search for lower electronic states (158 atoms): 92 s on 16 vCPUs (AMD EPYC).", "rev-vdW-DF2 force constants of an adsorbate by finite differences in our DFT code, 5 runs (183 atoms): 2,506 to 3,854 s each on 16 vCPUs (Intel Xeon)."]}